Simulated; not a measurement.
{"step": "AlFI3* → AlFI2* + I*", "face": "D0₂₃-ZrAl₃(110)", "about": "Part of a network of reactions for the thermal atomic layer deposition of ZrAl3 on itself. The slab was cut from the crystal at rev-vdW-DF2's lattice (a = 4.007, c = 17.296 Å), and is 8.6 Å thick, with its lowest 57% of atoms held and Al outermost. In rev-vdW-DF2 it had the lowest surface energy of 26 endings of 5 low-index faces that aren't polar, each in its smallest cell, at chemical potentials midway between those of the film's equilibria with its two neighbouring solids. In rev-vdW-DF2's tests of this slab with Cl, CO and an adatom, a finer k-mesh than the energies' moved an energy of adsorption by up to 0.03 eV (1.9%), a wider cell (where the site was the same) by 0.01 eV (0.7%), and more held layers by 0.05 eV (3.6%), where the percentages are of those energies' mean size. The film is taken to be this form of the crystal, though it may grow in another, or be amorphous.", "method": "Plane-wave PAW DFT in our DFT code. rev-vdW-DF2 made the structures and vibrations, from starts that learned potentials proposed, and r²SCAN+rVV10, optB88-vdW and RPBE are single points on those structures. optB88-vdW is close kin to rev-vdW-DF2, so their agreement shows little, and RPBE has no dispersion, so it binds large fragments too weakly. A star marks what is adsorbed. Each fragment is alone in its cell on a clean face, where a film that grows is crowded and rough. Energies are electronic, with no zero-point energy unless they say so. The slab is Al66Zr18, with its lowest 48 atoms held, in a cell of 1.47 nm² by 27.5 Å, with a dipole correction. Its k-mesh is 2×2 shifted for structures and 3×3 shifted for energies, which are extrapolated from a Gaussian smearing of 0.2 eV. Each energy had a search for lower electronic states. rev-vdW-DF2's also tested for a magnet, and the other methods have spin only where it found one. Wavenumbers are with the slab held still, so by the reduced mass the stretch of a bond to one of its atoms is too low, by up to about half where that atom is much the lighter. Reactants and products are each at their lowest found, and apart, from runs that aren't among those timed here. Atoms count as bonded within 1.22 times the sum of their covalent radii plus 0.1 Å, and hollows of different stacking aren't told apart.", "search": "The learned potential PET-MAD began 18 scans and 40 guesses with the bonds half made, and refined the lowest, which it also tried at 24 other places. Another learned potential climbed from 32 copies of the lowest tops. DFT tried 3 of the lowest paths, and a lower one may exist. Moves between sites and conformers are taken to be faster than the step. One calculator jumped between all these structures, which is the likely cause of any warning on its trajectory's energy.", "known_errors": ["Against 15 barriers of small molecules on Ru, Rh, Ir and NiAl, derived from measurements (three are those of functionals that match molecular beams, one of them RPBE), the mean absolute error was 0.41 eV (46% of the mean size) in rev-vdW-DF2, 0.50 (55%) in r²SCAN+rVV10, 0.35 (39%) in optB88-vdW and 0.16 (18%) in RPBE. On average rev-vdW-DF2 put the 7 from the gas 0.56 eV (77%) too low, the 5 splittings on the surface 0.29 eV (31%) too low and the 3 recombinations 0.28 eV (22%) too high. In rev-vdW-DF2, 29 differences between them of over 0.2 eV (0.87 on average) were 58% off, and 86% had the right sign. So rev-vdW-DF2 missed our pass mark (0.2 eV and 25%, with differences under 50% off and 85% right in sign). RPBE met it. Trends between faces are barely tested. No measured case had a halogen, a precursor or a large ligand, or was on Mo or a silicide.", "In all 26 whole reactions that were checked against tabulated enthalpies (of metal halides, carbonyls and RuO₄), all four methods put the way from the gaseous precursor to the film too far uphill, by a mean 1.6 to 1.9 eV a molecule (47% to 57% of the mean size). Their spread doesn't show this error, and how it's shared among the steps is unknown.", "A random 162 steps were searched again on PET-MAD alone, about three times as hard and from another seed. In rev-vdW-DF2 its top was over 0.1 eV lower (about 14% of a typical barrier) in 24, and that much higher in 11. Only 10 of the lower ones were converged saddles that lead to the products, and those were at most 0.5 eV lower.", "As a test of the program alone, VASP made r²SCAN+rVV10 single points on the same structures for 1099 steps of smaller fragments without spin. Its barriers differed from our DFT code's by a mean 0.004 eV (0.6% of their mean size), and by at most 0.03."], "outcome": "The top is a saddle that was converged on DFT's forces, with a negative curvature along its mode. DFT relaxations from its two sides gave the structures before and after it. Those could stop at 0.05 eV/Å, so either may be a shelf and no true minimum.", "top_above_the_reactants_eV": {"rev-vdW-DF2": 0.37, "r²SCAN+rVV10": 0.42, "optB88-vdW": 0.43, "RPBE": 0.51, "range": "0.14 eV, 32% of their mean size (0.06 eV without RPBE)"}, "reaction_energy_eV": {"rev-vdW-DF2": -1.24, "r²SCAN+rVV10": -1.27, "optB88-vdW": -1.09, "RPBE": -1.05, "range": "0.22 eV, 19% of their mean size (0.18 eV without RPBE)", "signs": "agree"}, "rates": {"about": "By transition-state theory, at kT/h over the highest in free energy of the top and the two sides, with no tunnelling, diffusion or count of equivalent paths. Where two fragments meet, a constant is per site, and is to be multiplied by both coverages. The adsorbate's atoms vibrate harmonically on a rigid slab, with imaginary modes and those under 50 cm⁻¹ raised to that, which understates the entropy of what is loosely bound.", "°C": [200, 300, 400], "forward": {"rev-vdW-DF2_zero_point_change_to_the_top_eV": -0.02, "rev-vdW-DF2_prefactor_over_the_top_at_300_°C_per_s": "2.7e+12", "log10_rate_constant_per_s": {"rev-vdW-DF2": [8.6, 9.3, 9.8], "r²SCAN+rVV10": [8.1, 8.9, 9.4], "optB88-vdW": [8.0, 8.8, 9.4], "RPBE": [7.2, 8.1, 8.8], "range": [1.4, 1.2, 1.0], "range_without_RPBE": [0.6, 0.5, 0.4]}}, "backward": {"rev-vdW-DF2_zero_point_change_to_the_top_eV": -0.01, "rev-vdW-DF2_prefactor_over_the_top_at_300_°C_per_s": "3.2e+12", "log10_rate_constant_per_s": {"rev-vdW-DF2": [-4.7, -1.6, 0.5], "r²SCAN+rVV10": [-5.5, -2.4, -0.2], "optB88-vdW": [-3.7, -0.9, 1.1], "RPBE": [-4.0, -1.1, 0.9], "range": [1.8, 1.5, 1.3], "range_without_RPBE": [1.8, 1.5, 1.3]}}}, "in_rev-vdW-DF2": {"apart": {"AlFI3*": "F to 1 Al; I to 1 Al", "AlFI2*": "Al to 3 Al and 1 Zr; F to 1 Al; I to 1 Al (×2)", "I*": "I to 2 Al"}, "along_the_path": {"before": {"eV_against_the_top_on_the_structures_mesh": -0.35, "parting_Al1–I5_Å": 2.57, "bonded": "F to 1 Al; I to 1 Al (×2)"}, "top": {"eV_against_the_top_on_the_structures_mesh": 0.0, "parting_Al1–I5_Å": 2.7, "bonded": "F to 1 Al; I to 1 Al (×2)"}, "after": {"eV_against_the_top_on_the_structures_mesh": -1.59, "parting_Al1–I5_Å": 4.15, "bonded": "Al to 3 Al and 1 Zr; F to 1 Al; I to 1 Al (×2); I to 2 Al"}}, "at_the_top": {"bonds_to_the_slab_Å": {"F2–Al(s)": [1.91], "I4–Al(s)": [2.94], "I5–Al(s)": [2.81]}, "own_bonds_Å": {"Al1–F2": 1.79, "Al1–I3": 2.52, "Al1–I4": 2.63, "Al1–I5": 2.7}, "bader_charge_e": -1.01, "bader_charges_e": {"Al1": 2.1, "F2": -1.0, "I3": -0.69, "I4": -0.7, "I5": -0.71}, "work_function_eV": {"clean": 4.21, "with_it": 4.63}, "largest_move_of_a_slab_atom_Å": 0.14, "wavenumbers_cm-1": "66i 14 26 30 37 54 66 76 93 134 151 224 312 339 518", "structure_Å": "Al1 0.00 0.00 2.55; F2 0.21 -1.54 1.66; I3 1.26 -0.66 4.63; I4 -2.61 0.13 2.82; I5 0.44 2.66 2.67; Al(s) 0.53 -1.94 -0.18; Al(s) -2.46 1.03 0.02; Al(s) -0.49 3.04 0.04"}}, "run_times": ["a search for a fragment's poses with the learned potential PET-MAD (89 atoms): 686 s on 16 vCPUs (Intel Xeon).", "a search for a step's saddles with the learned potential PET-MAD (89 atoms): 627 s on 16 vCPUs (AMD EPYC).", "rev-vdW-DF2 search for a saddle and its ends in our DFT code, with the learned potential PET-MAD choosing the steps, 2 runs (89 atoms): 394 to 494 s each on 16 vCPUs (AMD EPYC).", "rev-vdW-DF2 relaxation of a slab in our DFT code (84 atoms): 34 s on 16 vCPUs (Intel Xeon).", "rev-vdW-DF2 single point on a slab in our DFT code, with a search for lower electronic states, 3 runs (84 to 89 atoms): 20 to 534 s each on 16 vCPUs (AMD EPYC, Intel Xeon).", "r²SCAN+rVV10 single point on a slab in our DFT code, with a search for lower electronic states, 2 runs (84 to 89 atoms): 112 to 304 s each on 16 vCPUs (AMD EPYC, Intel Xeon).", "optB88-vdW single point on a slab in our DFT code, with a search for lower electronic states, 2 runs (84 to 89 atoms): 71 to 218 s each on 16 vCPUs (AMD EPYC, Intel Xeon).", "RPBE single point on a slab in our DFT code, with a search for lower electronic states, 2 runs (84 to 89 atoms): 30 to 72 s each on 16 vCPUs (AMD EPYC, Intel Xeon).", "searches for saddles and their ends with a learned potential, and not DFT (89 atoms): 19 s on one shared H100.", "rev-vdW-DF2 force constants of an adsorbate by finite differences in our DFT code (89 atoms): 319 s on 16 vCPUs (Intel Xeon)."]}